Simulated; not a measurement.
{"formula": "CrMn2Ni9", "space_group": "P4/mmm", "property": "relaxed structure and formation energy", "method": {"name": "r²SCAN", "program": "dft", "known_error": "On magnetic metals in our tests, it missed measured formation enthalpies by 0.08 eV per atom and volumes by 2% on average. Its competing phases and elements may have used any of our builds. Put on one zero, their energies agreed within 0.13 meV per atom in nine of ten, but about one magnetic run in fifty ended in another state."}, "notes": ["A learned potential took the relaxation's first steps, and DFT finished it. No distortion of lower symmetry was looked for, except any that an order of spins or orbitals brings, so the crystal may be unstable against one.", "The hull is built from a list of measured and predicted phases of these elements, in the same method. Most of those were relaxed by a learned potential and then loosely by DFT, which in a few left the potential's cell as it was.", "In our tests the cohesive energies of 22 transition metals missed by 0.4 eV per atom on average, and a compound carries its elements' errors in proportion.", "The states at the Fermi level are averaged over about 0.1 eV.", "A label such as Ni1 counts that element's sites, in the structure's order.", "Our list of phases has no other structure of this formula, so none was compared.", "r²SCAN puts the magnetic metals Cr, Fe and Co too low in energy beside many of their compounds, so one that has been made can seem unstable, most of all where that element is among its competing phases. In our tests, the formation energies of CoSb, Co₂P, Zr₂Co, HfCo₂, FeGe, FeSi and Cr₃Si lay about 0.1 to 0.2 eV per atom above measured ones, but those of Pt's alloys with Cr or Fe (CrPt₃, FePt, FePt₃ and Fe₃Pt) lay about as far below.", "r²SCAN can give a metal moments that are too large, or that the real one lacks, and can choose the wrong order."], "structure": {"cell": {"a": 3.537, "c": 10.642}, "sites": [["Cr", "1a", 0, 0, 0], ["Mn", "2g", 0, 0, 0.3333], ["Ni", "1c", 0.5, 0.5, 0], ["Ni", "2e", 0, 0.5, 0.5], ["Ni", "2h", 0.5, 0.5, 0.3325], ["Ni", "4i", 0, 0.5, 0.1646]], "relaxed_in": "r²SCAN", "before_relaxation": {"source": "a calculated one from the Alexandria database", "space_group": "P4/mmm", "cell": {"a": 3.556, "c": 10.681}, "sites": [["Cr", "1a", 0, 0, 0], ["Mn", "2g", 0, 0, 0.3333], ["Ni", "1c", 0.5, 0.5, 0], ["Ni", "2e", 0, 0.5, 0.5], ["Ni", "2h", 0.5, 0.5, 0.332], ["Ni", "4i", 0, 0.5, 0.1637]]}}, "values": {"formation_energy_eV_per_atom": -0.126, "energy_above_hull_meV_per_atom": 10, "cohesive_energy_eV_per_atom": 4.44, "band_gap_eV": 0.0, "states_at_fermi_level_per_eV_per_atom": 0.56, "unenhanced_sommerfeld_coefficient_mJ_per_K2_per_mol_of_atoms": 1.31, "density_g_per_cm3": 8.61, "volume_Å3_per_atom": 11.1, "magnetic_order": "ferromagnetic", "kind_of_order_is_decided_in_this_method": true, "net_moment_μB_per_formula_unit": 14.55, "dimensions_of_bonding": 3, "is_polar": false, "nearest_neighbours_Å": {"Cr–Ni": 2.49, "Ni–Ni": 2.49, "Mn–Ni": 2.5}, "neighbours": {"Cr": "12 Ni (8 at 2.49 and 4 at 2.50 Å) [cuboctahedron]", "Mn": "12 Ni (4 at 2.50, 4 at 2.51 and 4 at 2.52 Å) [cuboctahedron]", "Ni1": "8 Ni at 2.49 Å and 4 Cr at 2.50 Å [cuboctahedron]", "Ni2": "8 Ni (4 at 2.50 and 4 at 2.51 Å) and 4 Mn at 2.51 Å [cuboctahedron]", "Ni3": "4 Mn at 2.50 Å and 8 Ni at 2.51 Å [cuboctahedron]", "Ni4": "2 Cr at 2.49 Å, 8 Ni (2 at 2.49, 4 at 2.50 and 2 at 2.51 Å) and 2 Mn at 2.52 Å [cuboctahedron]"}, "shortest_distances_of_other_pairs_Å": {"Cr–Cr": 3.54, "Mn–Mn": 3.54, "Cr–Mn": 3.55}, "lowest_mixture_of_other_formulas": [{"formula": "MnNi3", "space_group": "Pm-3m", "share_of_atoms": 0.667, "formation_energy_eV_per_atom": -0.203, "structure_is_from": "the Materials Project"}, {"formula": "Ni", "share_of_atoms": 0.25}, {"formula": "Cr", "share_of_atoms": 0.083}], "energy_above_that_mixture_meV_per_atom": 10}, "notes_on_the_results": {"notes": ["The formation energy is relative to antiferromagnetic bcc Cr, antiferromagnetic δ-Mn (lower in r²SCAN than its usual form) and ferromagnetic fcc Ni.", "The relaxed crystal is itself among the listed phases, one from Alexandria."]}, "run_times": {"relaxation_and_ground_state": ["The learned potential PET-OMat, first guess at the structure, which DFT may not use (12 atoms): 10 s on 4 vCPUs (AMD EPYC).", "r²SCAN single point, 8 runs (12 atoms, spin-polarised): from 15 s (100 k-points) to 39 s (324 k-points, light settings) on 4 vCPUs (AMD EPYC), summing to 3.1 min.", "r²SCAN single point, 13 runs (spin-polarised): from 14 s (24 atoms, 162 k-points, light settings) to 60 s (48 atoms, 121 k-points, light settings) on 16 vCPUs (AMD EPYC), summing to 6.4 min.", "r²SCAN relaxation, 2 runs (12 atoms, 288 k-points, spin-polarised, 5 steps): 15 to 19 s each on 16 vCPUs (AMD EPYC).", "r²SCAN single point with band energies (12 atoms, 726 k-points, bands at 164 k-points, spin-polarised): 31 s on 16 vCPUs (AMD EPYC).", "Together these used 2.2 vCPU-hours."]}}